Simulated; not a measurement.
{"material": "A free film of wurtzite (P6₃mc) GaN with (0001) faces, 3 layers of cations thick, in a 2×2 cell, at its crystal's own lattice, with 3 × (OH⁻ added on the polarisation's positive face and H⁺ added on its negative one) in the cell", "series": ["A free film of a compound in the phase wurtzite (P6₃mc) with (0001) faces, 3 layers of cations thick, in a 2×2 cell, at its crystal's own lattice, with 3 × (OH⁻ added on the polarisation's positive face and H⁺ added on its negative one) in the cell. What changes is the compound.", "A free film of wurtzite (P6₃mc) GaN with (0001) faces, 3 layers of cations thick, in a 2×2 cell, at its crystal's own lattice. What changes is what cancels the polarisation's bound charge.", "A free film of wurtzite (P6₃mc) GaN with (0001) faces, in a 2×2 cell, at its crystal's own lattice, with 3 × (OH⁻ added on the polarisation's positive face and H⁺ added on its negative one) in the cell. What changes is the thickness."], "method": "Plane-wave PAW DFT in VASP 6.6.1, with static nuclei and a 600 eV cutoff, on a neutral periodic film of Ga12N12H6O3 with 14 Å of vacuum and a dipole correction. It was cut from the crystal's r²SCAN+rVV10 structure (indexed on a cell of 3.185, 3.185 and 5.188 Å at 90.0°, 90.0° and 120.0°), with a face of 6.369 × 6.369 Å at 60.0°. Energies are on a 3×3 k-mesh. Levels are on a 3×3 one with Γ, which can miss a band's edge, and so are HSE06's energies, as differences from r²SCAN+rVV10's. One-shot HSE06 is HSE06's energy and levels on r²SCAN+rVV10's orbitals, without self-consistency. There is no vibrational energy, substrate or electrode. The learned potential PET-MAD, with an electrostatic term of ours, relaxed 972 arrangements of a face on 1 cut of the crystal, with the inside held, and then 27 whole films. It also relaxed 3 starts made from the forms that like films take at another thickness or strain, in a smaller cell or in a like compound. This film comes from such a start. With steps from PET-MAD, r²SCAN+rVV10 relaxed 2 structures, and this is the lowest that keeps the phase. The others ended +0.08 eV from it. No larger cell was searched, and no other phase unless this film or a like one fell into it. Its cations were cut only as they can be in the face's smallest cell. Every atom was free, with no symmetry. The other functionals' values are single points on that structure and on its crystal's. By our own marks, a film keeps its phase if at most a twentieth of its middle layers' bonds break, as few are new, and as vectors they lie within 0.28 Å of the crystal's on average. A bond that moves by over 1.2 Å counts as broken.", "known_errors": ["We have no measured energy for this sort of ending.", "The crystals' ionisation energies in HSE06, one-shot or self-consistent, against 9 from photoemission on oxides and GaN: 7% off on average (our mark is 10%), and 3 are too large in size; the changes between them are 71% off (mark 50%), and 24 of 27 go the right way. This missed our marks.", "A search with twice the effort, from another seed, found a lower form, by over 0.02 J/m², in 3 of 34 films with an ending or moved ions that keep their phase. The largest gain was 0.09 J/m², or 8% of their mean surface energy.", "The records give the forms so found, but a film with no such start may have missed as much.", "With hydrogen on the faces, the levels depend on which of several nearly tied arrangements is lowest. In 33 of our first 94 watered films with several forms, those within 0.1 eV of each other differed by over 0.5 eV in the vacuum's step, and by up to 1.9 eV, or 30% of an ionisation energy.", "In PBEsol, Quantum ESPRESSO's energies for each area differ from VASP's by 1.1% on average, in 82 of our bare films.", "On average over the 22 of our bare GaN films that had both, one-shot HSE06 differs from self-consistent HSE06 by 0.2% in the energy for each area, +0.15 eV (+2.4%) in the ionisation energy and -0.00 eV (-0.1%) in the gap."], "doubts": ["Some of these results are doubtful; see the notes after them."], "thickness_at_the_crystal's_density_nm": 0.78, "r²SCAN+rVV10_phase": "Of the 32 bonds that its middle has as cut, it has broken 0, and it has made 0 new. As vectors they lie 0.22 Å from the crystal's. The coordination there is 4.0. So it keeps its phase.", "energies": {"about": "The film's energy over that of its crystal and the gases, for the area of its two faces, so it's their mean. The cell takes up 3 H2O, as free molecules at 0 K.", "surface_energy_J_per_m2": {"r²SCAN+rVV10": 0.303, "r²SCAN": 0.179, "PBEsol": 0.232, "LDA": 0.153, "one-shot HSE06": 0.282, "HSE06": 0.276, "spread_as_percent_of_the_main_value": 50}, "the_compound's_usual_phase": "wurtzite (P6₃mc)", "the_film's_energy_over_that_phase's_crystal_and_the_gases_meV_per_cation": {"r²SCAN+rVV10": 110.8, "r²SCAN": 65.4, "PBEsol": 84.9, "LDA": 56.0, "one-shot HSE06": 103.0, "HSE06": 101.0}, "energy_of_the_change_from_the_bare_film_eV": {"for": "each pair of charges", "r²SCAN+rVV10": -2.674, "r²SCAN": -2.551, "PBEsol": -2.27, "LDA": -2.512, "one-shot HSE06": -2.137, "HSE06": -2.141, "methods_agree_on_the_sign": "yes"}}, "r²SCAN+rVV10_stress": {"about": "The film's stress beyond its crystal's, as the mean of its two faces. It's positive where a face would shrink, and x is along the cell's first axis.", "surface_stress_N_per_m": {"xx": 1.84, "yy": 1.32, "xy": 0.01}}, "r²SCAN+rVV10_polarisation": {"the_crystal's_bound_charge_by_formal_charges": "2.96 e on each face of the cell (135 μC/cm²), positive on the top", "opposite_charge_of_the_moved_ions_e": 3, "cations'_mean_shift_against_the_anions_along_x_y_and_the_normal_A": {"in_the_crystal": [0.0, 0.0, 0.64], "in_the_film's_middle": [-0.004, 0.002, 0.643]}, "about_that_shift": "The film's is the crystal's, plus the mean change in each middle cation's offset from the centre of the 5 anions that are its nearest in the unstrained crystal.", "that_shift_in_the_middle_along_the_crystal's_as_percent_of_it": 100}, "levels_eV": {"the_top's_vacuum_over_the_bottom's": {"r²SCAN+rVV10": 0.63, "r²SCAN": 0.64, "PBEsol": 0.63, "LDA": 0.64, "HSE06": 0.64}, "about_the_edges": "Against the vacuum beside each face. The film's own edges are its last filled and first empty levels, wherever in the film they lie. The crystal's edges are those of the bulk, placed by the mean potential at the middle layers' cations, so they leave out surface states and confinement.", "the_film's_own_edges": {"r²SCAN+rVV10": {"top": {"ionisation_energy": 5.02, "electron_affinity": 2.78}, "bottom": {"ionisation_energy": 4.39, "electron_affinity": 2.16}, "gap": 2.23}, "one-shot HSE06": {"top": {"ionisation_energy": 5.62, "electron_affinity": 2.5}, "bottom": {"ionisation_energy": 4.99, "electron_affinity": 1.88}, "gap": 3.11}, "HSE06": {"top": {"ionisation_energy": 5.53, "electron_affinity": 2.43}, "bottom": {"ionisation_energy": 4.89, "electron_affinity": 1.79}, "gap": 3.09}}, "the_crystal's_edges": {"r²SCAN+rVV10": {"top": {"ionisation_energy": 4.95, "electron_affinity": 2.66}, "bottom": {"ionisation_energy": 4.32, "electron_affinity": 2.03}, "gap": 2.28}, "one-shot HSE06": {"top": {"ionisation_energy": 5.5, "electron_affinity": 2.34}, "bottom": {"ionisation_energy": 4.87, "electron_affinity": 1.71}, "gap": 3.16}, "HSE06": {"top": {"ionisation_energy": 5.42, "electron_affinity": 2.23}, "bottom": {"ionisation_energy": 4.78, "electron_affinity": 1.59}, "gap": 3.19}}}, "r²SCAN+rVV10_structure": {"about": "Coordinations are Hoppe's effective ones, with their weighted bond lengths. An anion's charge is Bader's, with its hydrogens'. A face's anions are those down to 1.2 Å under its outer layer of cations.", "space_group_within_0.05_A": "P1", "its_cut_leaves_two_like_faces": false, "the_crystal": {"coordination": 4.0, "bond_A": 1.949, "bader_charge_e": 1.62, "anions": ["8 N on 4 cations at 1.95 Å, -1.62 e"]}, "layers_of_cations_from_the_top": {"coordination": [4.5, 4.0, 4.0], "bond_A": [2.002, 1.94, 1.938], "bader_charge_e": [1.74, 1.65, 1.63]}, "spacings_between_them_A": [2.812, 2.59], "their_changes_from_the_crystal's_percent": [8.4, -0.1], "each_face's_anions_and_any_foreign_ones_inside": {"top": ["2 N on 4 cations at 1.97 Å, -1.59 e", "1 NH on 3 cations at 2.05 Å, -1.05 e", "1 NH2 on 2 cations at 2.06 Å, -0.54 e", "3 O on 3 cations at 1.98 Å, -1.31 e"], "bottom": ["1 N on 3 cations at 1.88 Å, -1.61 e", "3 NH on 3 cations at 1.96 Å, -1.10 e"]}, "cell_A": [[6.369, 0.0, 0.0], [3.185, 5.516, 0.0], [0.0, 0.0, 23.1]], "fractional_positions": {"H": "0.4125 0.7438 0.6964; 0.9600 0.0154 0.6919; 0.5812 0.4538 0.6910; 0.3253 0.3454 0.3038; 0.3157 0.8447 0.3037; 0.8434 0.3255 0.3036", "N": "0.4702 0.6049 0.6676; 0.9827 0.0008 0.6481; 0.3479 0.3236 0.5796; 0.8227 0.3390 0.5627; 0.1700 0.6685 0.4614; 0.1682 0.1741 0.4588; 0.6594 0.1716 0.4576; 0.6595 0.6719 0.4547; 0.3334 0.3397 0.3479; 0.3310 0.8388 0.3478; 0.8350 0.3354 0.3477; 0.8387 0.8360 0.3462", "O": "0.9709 0.5144 0.6533; 0.3509 0.8557 0.5683; 0.8114 0.8288 0.5633", "Ga": "0.1672 0.6435 0.6259; 0.1256 0.1959 0.6059; 0.6770 0.6410 0.6040; 0.6979 0.1455 0.5947; 0.3344 0.3378 0.4930; 0.3347 0.8402 0.4872; 0.8274 0.3407 0.4820; 0.8289 0.8339 0.4815; 0.1693 0.1719 0.3758; 0.1566 0.6758 0.3756; 0.6716 0.1573 0.3730; 0.6722 0.6782 0.3706"}}, "notes_on_the_results": {"doubts": ["The bare film leaves this phase, so the energy of the change from it includes that, and is only rough. "]}, "run_times": ["a search of the faces with the learned potential PET-MAD, 5 runs (6 to 33 atoms): 52 to 474 s each on 16 vCPUs (AMD EPYC, Intel Xeon).", "relaxations with the learned potential PET-MAD, 3 runs (33 atoms): 31 to 67 s each on 8 vCPUs (AMD EPYC, Intel Xeon).", "a film's PBEsol single point in Quantum ESPRESSO (6 atoms): 62 s on 8 vCPUs (AMD EPYC).", "a crystal's PBEsol single point in Quantum ESPRESSO (4 atoms): 38 s on 8 vCPUs (AMD EPYC)."]}